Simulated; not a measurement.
{"series": "Responses to fields and strains: Fluorite oxides with 2 Ce on cation sites, in a cell of 32 formula units, as a (001) film at -1% strain", "what_changes": "the host", "about": "These values are gathered from the members' own records, and the series may have further members that aren't given here. A pair of members is compared in the methods that have both. The methods disagree on it if two put it in opposite orders, each by more than any stated margin, and it's otherwise too close to tell if one is within that margin. Signs are counted likewise. A percentage is null where the mean size is within the margin. Agreement between methods doesn't show that they're right.", "quantities": [{"quantity": "the polar phase's static permittivity normal to the film", "methods_and_checks": ["DFT, for one domain at 0 K, from structures that the learned potential PET-MAD proposed. Each functional has its own relaxations. Against measurements, the static permittivity of stress-free cells in r²SCAN+rVV10 had errors of −31 to +145% (8 values) in HfO2 and its alloys and −11 to +27% (6 values) in ZrO2 and its alloys."], "members": [{"member": "Hf0.5Zr0.5O2", "r²SCAN+rVV10": 25.0, "r²SCAN": 25.6, "PBEsol": 26.0, "LDA": 24.6}, {"member": "HfO2", "r²SCAN+rVV10": 22.4, "r²SCAN": 23.0, "PBEsol": 23.4, "LDA": 22.2}, {"member": "ZrO2", "r²SCAN+rVV10": 28.2, "r²SCAN": 29.0, "PBEsol": 29.2, "LDA": 27.6}], "agreement": {"margin": 0.3, "all methods": {"on_each_member's_sign": {"agree": 3, "disagree": 0}, "on_each_pair's_order": {"agree": 3, "disagree": 0}}, "r²SCAN against r²SCAN+rVV10": {"on_each_member's_sign": {"agree": 3, "disagree": 0}, "on_each_pair's_order": {"agree": 3, "disagree": 0}, "mean_difference": 0.667, "mean_absolute_difference_as_percent_of_the_mean_size": 2.6, "mean_absolute_difference_in_changes_between_members_as_percent_of_their_mean_size": 3.4}, "PBEsol against r²SCAN+rVV10": {"on_each_member's_sign": {"agree": 3, "disagree": 0}, "on_each_pair's_order": {"agree": 3, "disagree": 0}, "mean_difference": 1.0, "mean_absolute_difference_as_percent_of_the_mean_size": 4.0, "mean_absolute_difference_in_changes_between_members_as_percent_of_their_mean_size": 0.0}, "LDA against r²SCAN+rVV10": {"on_each_member's_sign": {"agree": 3, "disagree": 0}, "on_each_pair's_order": {"agree": 3, "disagree": 0}, "mean_difference": -0.4, "mean_absolute_difference_as_percent_of_the_mean_size": 1.6, "mean_absolute_difference_in_changes_between_members_as_percent_of_their_mean_size": 6.9}}}, {"quantity": "the polar phase's e33, in C/m²", "methods_and_checks": ["DFT, for one domain at 0 K, from structures that the learned potential PET-MAD proposed. Each functional has its own relaxations. Signs are for an axis along the polarisation, as counted from the fluorite structure. This quantity wasn't checked against measurements in HfO2 or ZrO2."], "members": [{"member": "Hf0.5Zr0.5O2", "r²SCAN+rVV10": -1.3, "r²SCAN": -1.11, "PBEsol": -1.21, "LDA": -1.43}, {"member": "HfO2", "r²SCAN+rVV10": -1.2, "r²SCAN": -1.04, "PBEsol": -1.13, "LDA": -1.3}, {"member": "ZrO2", "r²SCAN+rVV10": -1.45, "r²SCAN": -1.22, "PBEsol": -1.34, "LDA": -1.61}], "agreement": {"margin": 0.015, "all methods": {"on_each_member's_sign": {"agree": 3, "disagree": 0}, "on_each_pair's_order": {"agree": 3, "disagree": 0}}, "r²SCAN against r²SCAN+rVV10": {"on_each_member's_sign": {"agree": 3, "disagree": 0}, "on_each_pair's_order": {"agree": 3, "disagree": 0}, "mean_difference": 0.193, "mean_absolute_difference_as_percent_of_the_mean_size": 14.7, "mean_absolute_difference_in_changes_between_members_as_percent_of_their_mean_size": 28.0}, "PBEsol against r²SCAN+rVV10": {"on_each_member's_sign": {"agree": 3, "disagree": 0}, "on_each_pair's_order": {"agree": 3, "disagree": 0}, "mean_difference": 0.09, "mean_absolute_difference_as_percent_of_the_mean_size": 6.8, "mean_absolute_difference_in_changes_between_members_as_percent_of_their_mean_size": 16.0}, "LDA against r²SCAN+rVV10": {"on_each_member's_sign": {"agree": 3, "disagree": 0}, "on_each_pair's_order": {"agree": 3, "disagree": 0}, "mean_difference": -0.13, "mean_absolute_difference_as_percent_of_the_mean_size": 9.9, "mean_absolute_difference_in_changes_between_members_as_percent_of_their_mean_size": 24.0}}}, {"quantity": "the polar phase's d33 with its plane clamped, in pm/V", "methods_and_checks": ["DFT, for one domain at 0 K, from structures that the learned potential PET-MAD proposed. Each functional has its own relaxations. Signs are for an axis along the polarisation, as counted from the fluorite structure. This quantity wasn't checked against measurements in HfO2 or ZrO2."], "members": [{"member": "Hf0.5Zr0.5O2", "r²SCAN+rVV10": -3.31, "r²SCAN": -2.79, "PBEsol": -3.18, "LDA": -3.62}, {"member": "HfO2", "r²SCAN+rVV10": -2.93, "r²SCAN": -2.52, "PBEsol": -2.85, "LDA": -3.16}, {"member": "ZrO2", "r²SCAN+rVV10": -3.8, "r²SCAN": -3.15, "PBEsol": -3.61, "LDA": -4.2}], "agreement": {"margin": 0.05, "all methods": {"on_each_member's_sign": {"agree": 3, "disagree": 0}, "on_each_pair's_order": {"agree": 3, "disagree": 0}}, "r²SCAN against r²SCAN+rVV10": {"on_each_member's_sign": {"agree": 3, "disagree": 0}, "on_each_pair's_order": {"agree": 3, "disagree": 0}, "mean_difference": 0.527, "mean_absolute_difference_as_percent_of_the_mean_size": 15.7, "mean_absolute_difference_in_changes_between_members_as_percent_of_their_mean_size": 27.6}, "PBEsol against r²SCAN+rVV10": {"on_each_member's_sign": {"agree": 3, "disagree": 0}, "on_each_pair's_order": {"agree": 3, "disagree": 0}, "mean_difference": 0.133, "mean_absolute_difference_as_percent_of_the_mean_size": 4.0, "mean_absolute_difference_in_changes_between_members_as_percent_of_their_mean_size": 12.6}, "LDA against r²SCAN+rVV10": {"on_each_member's_sign": {"agree": 3, "disagree": 0}, "on_each_pair's_order": {"agree": 3, "disagree": 0}, "mean_difference": -0.313, "mean_absolute_difference_as_percent_of_the_mean_size": 9.4, "mean_absolute_difference_in_changes_between_members_as_percent_of_their_mean_size": 19.5}}}, {"quantity": "the tetragonal phase's static permittivity normal to the film, with its fourfold axis in the film's plane", "methods_and_checks": ["DFT, for one domain at 0 K, from structures that the learned potential PET-MAD proposed. Each functional has its own relaxations. Against measurements, the static permittivity of stress-free cells in r²SCAN+rVV10 had errors of −31 to +145% (8 values) in HfO2 and its alloys and −11 to +27% (6 values) in ZrO2 and its alloys."], "members": [{"member": "Hf0.5Zr0.5O2", "r²SCAN+rVV10": 68.7, "r²SCAN": 86.4, "PBEsol": 72.7, "LDA": 54.1}, {"member": "HfO2", "r²SCAN+rVV10": 82.2, "r²SCAN": 114.0, "PBEsol": 87.5, "LDA": 62.9}, {"member": "ZrO2", "r²SCAN+rVV10": 57.2, "r²SCAN": 66.7, "PBEsol": 61.1, "LDA": 47.8}], "agreement": {"margin": 0.6, "all methods": {"on_each_member's_sign": {"agree": 3, "disagree": 0}, "on_each_pair's_order": {"agree": 3, "disagree": 0}}, "r²SCAN against r²SCAN+rVV10": {"on_each_member's_sign": {"agree": 3, "disagree": 0}, "on_each_pair's_order": {"agree": 3, "disagree": 0}, "mean_difference": 19.7, "mean_absolute_difference_as_percent_of_the_mean_size": 28.4, "mean_absolute_difference_in_changes_between_members_as_percent_of_their_mean_size": 89.2}, "PBEsol against r²SCAN+rVV10": {"on_each_member's_sign": {"agree": 3, "disagree": 0}, "on_each_pair's_order": {"agree": 3, "disagree": 0}, "mean_difference": 4.4, "mean_absolute_difference_as_percent_of_the_mean_size": 6.3, "mean_absolute_difference_in_changes_between_members_as_percent_of_their_mean_size": 5.6}, "LDA against r²SCAN+rVV10": {"on_each_member's_sign": {"agree": 3, "disagree": 0}, "on_each_pair's_order": {"agree": 3, "disagree": 0}, "mean_difference": -14.4, "mean_absolute_difference_as_percent_of_the_mean_size": 20.8, "mean_absolute_difference_in_changes_between_members_as_percent_of_their_mean_size": 39.6}}}, {"quantity": "the monoclinic phase's static permittivity normal to the film, with its long axis (when stress-free) along the film's normal and its twofold axis in the film's plane", "methods_and_checks": ["DFT, for one domain at 0 K, from structures that the learned potential PET-MAD proposed. Each functional has its own relaxations. Against measurements, the static permittivity of stress-free cells in r²SCAN+rVV10 had errors of −31 to +145% (8 values) in HfO2 and its alloys and −11 to +27% (6 values) in ZrO2 and its alloys."], "members": [{"member": "Hf0.5Zr0.5O2", "r²SCAN+rVV10": 16.2, "r²SCAN": 16.5, "PBEsol": 16.8, "LDA": 16.0}, {"member": "HfO2", "r²SCAN+rVV10": 15.4, "r²SCAN": 15.7, "PBEsol": 16.0, "LDA": 15.2}, {"member": "ZrO2", "r²SCAN+rVV10": 17.1, "r²SCAN": 17.4, "PBEsol": 17.6, "LDA": 16.7}], "agreement": {"margin": 0.2, "all methods": {"on_each_member's_sign": {"agree": 3, "disagree": 0}, "on_each_pair's_order": {"agree": 3, "disagree": 0}}, "r²SCAN against r²SCAN+rVV10": {"on_each_member's_sign": {"agree": 3, "disagree": 0}, "on_each_pair's_order": {"agree": 3, "disagree": 0}, "mean_difference": 0.3, "mean_absolute_difference_as_percent_of_the_mean_size": 1.8, "mean_absolute_difference_in_changes_between_members_as_percent_of_their_mean_size": 0.0}, "PBEsol against r²SCAN+rVV10": {"on_each_member's_sign": {"agree": 3, "disagree": 0}, "on_each_pair's_order": {"agree": 3, "disagree": 0}, "mean_difference": 0.567, "mean_absolute_difference_as_percent_of_the_mean_size": 3.5, "mean_absolute_difference_in_changes_between_members_as_percent_of_their_mean_size": 5.9}, "LDA against r²SCAN+rVV10": {"on_each_member's_sign": {"agree": 3, "disagree": 0}, "on_each_pair's_order": {"agree": 3, "disagree": 0}, "mean_difference": -0.267, "mean_absolute_difference_as_percent_of_the_mean_size": 1.6, "mean_absolute_difference_in_changes_between_members_as_percent_of_their_mean_size": 11.8}}}]}